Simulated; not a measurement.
{"formula": "NaTiSe2", "space_group": "R-3m", "property": "plasma frequency and Fermi velocity", "method": {"name": "r²SCAN", "program": "The DFT code and BoltzTraP2 26.3.1", "known_error": "In our tests on 28 metals, its plasma frequencies missed the measured ones by 13% in the median and were mostly too high, most of all in the magnets Fe and FeSn, at 1.7 and 2.6 times the measured."}, "notes": ["BoltzTraP2 interpolated the bands from 1064 irreducible k-points. The sums over the Fermi surface are at 300 K, without spin–orbit coupling. The plasma frequency is Drude's, unscreened. All electrons are taken to have one mean free path λ, which isn't calculated. Correlations that make electrons heavier are left out.", "These are the figures of the magnetic order that is given, and can change much with that order.", "The remaining notes are on the crystal's structure and ground state.", "Without a U, r²SCAN can turn an insulating sulfide or selenide with moments into a metal, as r²SCAN did GaV₄S₈ in our tests, though most such metals had no gap in HSE06 either.", "r²SCAN can give a metal moments that are too large, or that the real one lacks, and can choose the wrong order."], "caution": "Some of these results are doubtful; see the notes after them.", "structure": {"cell": {"a": 3.766, "c": 20.724}, "sites": [["Na", "3a", 0, 0, 0], ["Ti", "3b", 0, 0, 0.5], ["Se", "6c", 0, 0, 0.2381]], "relaxed_in": "r²SCAN", "starting_structure": "a calculated one from the Materials Cloud three-dimensional crystals database, as copied in the data set Massive Atomic Diversity"}, "values": {"plasma_frequency_eV": 1.43, "rms_fermi_velocity_1e5_m_per_s": 2.46, "resistivity_times_mean_free_path_1e-16_ohm_m2": 60.3, "lowest_plasma_frequency_eV": 0.04, "highest_plasma_frequency_eV": 1.76, "resistivity_times_mean_free_path_along_best_axis_1e-16_ohm_m2": 40.2, "resistivity_times_mean_free_path_along_worst_axis_1e-16_ohm_m2": null}, "ground_state": {"method": "r²SCAN", "program": "dft", "energy_above_hull_meV_per_atom": 0, "magnetic_order": "antiferromagnetic", "kind_of_order_is_decided_in_this_method": false}, "notes_on_the_results": {"notes": ["The plasma frequency is 1.76 eV in the ab plane and 0.04 along c, with a root mean square of 1.43.", "The resistivity times λ is 40.2 × 10⁻¹⁶ Ω m² in the ab plane and 58000 along c, with a harmonic mean of 60.3. A product of over 999 isn't given as a value, since it is only rough, and the k-mesh's noise can make it far too low.", "A plasma frequency under 0.2 eV may be mostly the k-mesh's noise.", "The remaining notes are on the crystal's structure and ground state.", "The magnetic order is undecided, since the lowest states are too close to rank with confidence.", "The Ti ions lie on a symmetry axis and, by a rough count from the net moment, may have their d level partly filled, and no run started from a Jahn–Teller distortion that alternates from ion to ion. So r²SCAN could have missed a gap that needs such a distortion, or an order of the orbitals or charges."]}, "run_times": {"this_property": ["r²SCAN single point with band energies, 7 runs (8 atoms, 1,568 k-points, spin-polarised): from 14 s (bands at 49 k-points) to 37 s (bands at 1,064 k-points) on 16 vCPUs (AMD EPYC), summing to 2.8 min.", "BoltzTraP2, band interpolation and Boltzmann transport, 4 runs (8 atoms, 6 bands): from 3 s (49 irreducible k-points) to 8 s (1,064 irreducible k-points) on 4 vCPUs, summing to 18 s.", "Together these used 45 vCPU-minutes."]}}